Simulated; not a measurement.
{"formula": "Mg(IO3)2", "space_group": "P2_1", "property": "large polarons", "method": {"name": "r²SCAN, by Fröhlich's model and Feynman's solution of it, from the band masses, the Born charges and the vibrations at Γ", "program": "dft", "known_error": "In our tests on six simple semiconductors and halides, the electrons' coupling lay within 20% of the value that follows from measurements in five (listed by Devreese, arXiv:cond-mat/0004497) and was half of it in CuCl (whose measured phonon we took from memory), and holes, edges of d or f bands and compounds of Pb, Bi or Po weren't tested."}, "notes": ["Spin–orbit coupling is left out. Where an edge is made of the levels of I, other than s levels, it can change that carrier's mass severalfold, and the other values change with the mass.", "Masses are in electron masses, at the polar phonons' energy from each band edge, and α is the Fröhlich coupling. The model leaves out short-range forces, which can trap a carrier whatever its α.", "Here k is in the reciprocal vectors of the cell that is given.", "The remaining notes are on the crystal's structure and ground state.", "The gap in r²SCAN is typically 20 to 30% too narrow, by our tests."], "caution": "Some of these results are doubtful; see the notes after them.", "values": {"electron_frohlich_coupling": 3.0, "electron_polaron_binding_meV": 197, "electron_polaron_mass_m_e": 3.3, "hole_frohlich_coupling": 4.52, "hole_polaron_binding_meV": 303, "hole_polaron_mass_m_e": 18, "mean_longitudinal_polar_phonon_meV": 63}, "structure": {"cell": {"a": 5.506, "b": 5.161, "c": 9.457, "beta": 90.33}, "sites": [["Mg", "2a", 0.2325, 0, 0.2455], ["I", "2a", 0.2622, 0.5734, 0.5669], ["I", "2a", 0.2697, 0.0924, 0.8994], ["O", "2a", 0.0127, 0.2331, 0.3731], ["O", "2a", 0.089, 0.2875, 0.7786], ["O", "2a", 0.1567, 0.2143, 0.0662], ["O", "2a", 0.3322, 0.7843, 0.4195], ["O", "2a", 0.4494, 0.7764, 0.1073], ["O", "2a", 0.4712, 0.7216, 0.6925]], "relaxed_in": "r²SCAN", "starting_structure": "a calculated one from the Materials Project"}, "ground_state": {"method": "r²SCAN", "program": "dft", "energy_above_hull_meV_per_atom": 0, "magnetic_order": "none"}, "notes_on_the_results": {"notes": ["ε∞ is 3.45 and ε₀ is 6.76, and 1/ε∞ − 1/ε₀, as a mean over directions, is 0.142. The longitudinal polar modes that screen most lie between 43 and 104 meV.", "Electrons, at the zone-boundary point k = (0.5, 0, 0): the conductivity mass is 1.7, and α uses ⟨√m⟩² = 2.0. Summed over the polar modes, α is 3.00, and with a mean phonon of 63 meV the length √(ħ/2mω) is 5.6 Å. The polaron is bound by 197 meV, and its mass is 3.3. So heavy a carrier, with so short a length, may really be a small polaron, which this model doesn't describe.", "Holes, at a point near k = (0.23, 0, 0.42): the conductivity mass is 5.4, and α uses ⟨√m⟩² = 4.4. Summed over the polar modes, α is 4.52, and with a mean phonon of 63 meV the length √(ħ/2mω) is 3.7 Å. The polaron is bound by 303 meV, and its mass is 18. By direction and band, the masses run from about 2.4 to 9.1 or more, so one mass stands for them only roughly. So heavy a carrier, with so short a length, may really be a small polaron, which this model doesn't describe. Another valley at a point near k = (0, 0.34, 0.01), 0.06 eV further from the gap, is left out.", "Each band within 0.12 eV of an edge is calculated out to 0.4 Å⁻¹ from it, and interpolated smoothly between the calculated directions. The conductivity mass is from the carriers' mean squared speed in those bands, by Boltzmann's weights. Their kT is set to two fifths of the phonons' energy, so that a parabolic band's current would be carried at that energy.", "For the coupling and the range of masses, a band is taken as a parabola in each direction, which understates α and the polaron's mass where it flattens further out. Where it doesn't reach the phonons' energy, the parabola is fitted where it comes nearest to that, and is rough. In the coupling, a split-off band counts by its Boltzmann factor at 300 K, or is left out if it's over 0.04 eV away and flat in some direction. A polaron's mass is the conductivity mass times the factor that Feynman's whole solution gives for the ellipsoid that best fits its band.", "The remaining notes are on the crystal's structure and ground state.", "Only estimates put some other structures of this formula higher, so one may still be lower. They rest on stored DFT results in the DFT code's r²SCAN+rVV10, shifted by a fit to the scale of the DFT code's r²SCAN. Only the shift depends on structures that a learned potential relaxed."]}, "run_times": {"this_property": ["r²SCAN DFPT Γ-point phonons, permittivity and Born charges with their ground state (18 atoms, 36 k-points, further k-points of its own for the field's response): 46 s on 16 vCPUs (AMD EPYC).", "r²SCAN single point with band energies, 2 runs (18 atoms, 36 k-points): 19 s (bands at 105 k-points) and 35 s (bands at 197 k-points) on 16 vCPUs.", "r²SCAN single point with band energies, 5 runs (18 atoms, 36 k-points): from 16 s (bands at 1 k-point) to 26 s (bands at 30 k-points) on 4 vCPUs (AMD EPYC), summing to 1.7 min.", "Together these used 33 vCPU-minutes."]}}